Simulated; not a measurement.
{"film": "amorphous In–Ga–Zn oxide (In:Ga:Zn = 1:2:1)", "defect": "two H in an oxygen vacancy", "method": "Plane-wave PAW DFT in VASP 6.6.1, with the potentials In_d, Ga_d_GW, Zn, O and H, at 450 eV, in a periodic amorphous cell of about 72 metal atoms, made self-consistent at the one k-point (¼, ¼, ¼). Each run begins with a rough one in PBEsol, which in a charged cell gives a BRMIX warning, as it starts from neutral atoms. Every run is a single point at a structure that r²SCAN relaxed in our DFT code, in a cell that a learned potential had quenched. A defect's structure is a minimum from a search about one site. It needn't be the lowest there, nor its charge the stable one. The cell has one defect for about 100 O, and a uniform background cancels any charge. Its O are matched to the perfect film's by the least movement, which also names any vacant site, and a distance from the defect is from the nearest of that site and its H. r²SCAN and LAK are meta-GGAs, and HSE06 is a screened hybrid. A shift is a core electron's binding energy, as XPS sees it, less its element's mean in the perfect cell. An initial-state shift has no hole, and is that of the depth of r²SCAN's 1s level, for the metals too. A shift with the hole comes from the cost in total energy of taking an electron from one atom's O 1s, In 3d, Ga 2p or Zn 2p shell and out of the cell, while the valence electrons relax, without spin, and the atoms and the other core electrons are held. That cost less the 1s level's depth is set against its mean over eight O, or two atoms of that metal, drawn at random from the perfect cell, and the difference is added to the initial-state shift. A defect's cell is aligned with the perfect one on the levels of the half of the atoms that lie furthest from the defect. The atoms described are any hydroxyl's O, the nearest metal to any H on metal and, where electrons are trapped, the nearby metal or pair of metals whose spheres gain most s electrons in r²SCAN. Beside an H, those must also match the metals that hold the electrons in our DFT code. If that leaves no O or no metal, the most changed one is added, which is that within 4 Å whose 1s level the defect moves most, up or down. In, Ga and Zn count as bonded to O within 2.65, 2.35 and 2.5 Å, and to H within 2.45, 2.2 and 2.25, and H to O within 1.3.", "film's_making": "The film is modelled by 8 cubic, periodic and stoichiometric cells of 171 atoms, with no surface and no hydrogen of their own. A learned potential cooled each from a melt, at 10 K/ps from 1,900 to 700 K, at no pressure. r²SCAN relaxed the cells to zero pressure, though a cube keeps a shear stress of about 1 GPa, and aged them: it put a vacancy (neutral, and +2) or a proton at each O, or a hydride beside each metal atom, relaxed, undid that and relaxed again, and kept any form that was over 0.04 eV lower with no O–O or metal–metal bond. A wider search can still find lower ones. A sputtered or ALD film isn't made so, and its structure may differ.", "known_errors": "An initial-state shift can have the wrong sign beside a defect: in our first 450 or so defects, r²SCAN's hole added 0.4 to 1.0 eV at a hydroxyl, and took 0.3 to 1.0 eV from a metal with trapped electrons, 0.2 ± 0.1 from a hydride's metal and 0.1 ± 0.2 from an O beside a vacancy. Beside a charged defect that was alone, with no free carriers, the shifts would be roughly 0.2 eV higher for each positive charge and lower for each negative one, which can be 100% of them, and that isn't added. The few drawn atoms leave the zero of the shifts with a hole unsure by about 0.04 eV, or 8% of a shift of 0.5 eV. In five defects' cells, a cutoff of 600 eV or four k-points moved r²SCAN's shifts by at most 0.01 eV, or 2% of their mean size. Between gases, such shifts were within about 5% of those of PySCF with all electrons, though each metal had only two or three gases. No larger cell was tried, and no second code has repeated a film.", "lab_check": "Against hydroxyls' measured O 1s shifts in eight crystalline hydroxides and oxyhydroxides, r²SCAN's were 14% (0.16 eV) off on average, mostly too small, which passes our bar of 25%. LAK's and HSE06's were 12% off. In amorphous InGaZnO₄, ZnGa₂O₄ and ZnAl₂O₄, seven separations of O 1s from a metal's line, less the same in that metal's own oxide, were 92% (0.23 eV) off in r²SCAN, which misses that bar, though the sources themselves scatter by 0.1 to 0.3 eV. The shifts of metal–metal bonds in GaSe and InSe had the right sign and were 33% too small, but are too few for a test. No shift at a vacancy or a hydride was checked.", "series": "XPS shifts: pairs of H in oxygen vacancies in amorphous In–Ga–Zn oxide (In:Ga:Zn = 1:2:1)", "cell": {"name": "cell 6, site 161", "atoms_with_no_defect": "In18 Ga36 Zn18 O99", "side_Å": 13.02, "film's_density_g/cm³": 5.66}, "charge": "+2", "hydrogen_is": "one H on metal and a hydroxyl", "metals_about_the_vacant_site_in_the_perfect_film": "InGaZn", "atoms_within_4_Å_of_the_defect_or_described_below,_by_their_numbers_in_this_cell,_xyz_in_Å": "the vacant site: 0.59 0.09 -0.11; H 170: 0.00 0.00 0.00; H 171: 2.06 3.70 0.33; O 143: 1.22 3.16 0.34; O 101: 3.24 4.83 0.41; Ga 32: -1.19 0.93 -0.70; Zn 59: 0.22 -0.58 1.66; Ga 18: 0.74 2.65 2.04; Ga 45: 3.37 4.66 2.19; O 105: 2.53 3.00 2.74; In 3: -0.23 4.02 -0.93; O 139: 4.71 2.66 0.02; In 15: 3.42 -0.16 -0.59; O 96: -0.20 2.12 -2.06; O 79: 0.68 0.96 2.69; In 10: 2.74 6.23 -1.01; O 74: -2.94 0.30 0.05; O 84: 1.15 5.31 -1.99; Ga 35: 4.04 2.73 -1.68; O 102: -1.86 0.13 -2.35; O 80: 2.73 1.40 -1.76; O 85: -1.45 -1.36 2.26; O 78: -1.52 2.60 0.17; O 72: 2.55 -1.85 -1.40; O 142: 1.44 -2.04 2.08; O 92: 3.30 -0.02 1.53; O 166: 3.79 4.48 -2.25; Ga 37: 1.28 1.45 -2.98; Zn 68: 5.31 4.49 0.28; O 86: 2.35 5.63 3.30; O 161: -0.21 -2.37 -2.66; O 104: -0.87 5.73 0.63; Ga 20: 1.53 -1.93 -2.95; O 94: 1.12 -0.25 -3.67; O 90: -0.58 3.54 2.89; Ga 47: 3.51 1.37 2.84; Zn 62: -3.16 -1.07 -1.65; O 88: 5.22 4.68 2.36; Ga 40: 3.24 -1.75 2.22", "atoms": [{"line": "O 1s of atom 143", "is": "a hydroxyl's O", "neighbours_(and_how_many_O_each_metal_has)": "Ga at 1.84 Å (4 O), In at 2.11 Å (6 O); H at 1.002 Å", "from_the_defect_Å": 1.0, "in_the_perfect_film": "Ga at 1.86 Å (4 O), Ga at 1.87 Å (4 O), In at 2.08 Å (6 O)", "moved_from_there_Å": 0.5, "initial-state_shift_in_r²SCAN_eV": 0.72, "of_which_the_change_from_the_perfect_film_eV": 0.72, "shift_with_the_hole_eV": {"r²SCAN": 1.37, "LAK": 1.48, "HSE06": 1.4}}, {"line": "Ga 2p of atom 32", "is": "the nearest metal to an H on metal", "neighbours": "O at 1.91, 1.95, 2.00 and 2.06 Å; H at 1.67 Å; nearest metal Zn at 2.90 Å", "from_the_defect_Å": 1.67, "in_the_perfect_film": "O at 1.85, 1.92, 1.94, 2.05 and 2.14 Å; nearest metal Zn at 2.89 Å", "moved_from_there_Å": 0.27, "initial-state_shift_in_r²SCAN_eV": 0.44, "of_which_the_change_from_the_perfect_film_eV": 0.17, "shift_with_the_hole_eV": {"r²SCAN": 0.13, "LAK": 0.17, "HSE06": 0.14}}], "other_atoms_within_4_Å": {"columns": "the atom (and its neighbours), its distance from the defect in Å, its initial-state shift in r²SCAN, and the change in that from the perfect film, in eV", "rows": ["O 101 (InGaZn) 1.64 -0.20 0.53", "Zn 59 (3 O and 1 H, was 4 O) 1.77 0.53 0.98", "Ga 18 (4 O) 2.40 0.27 0.45", "Ga 45 (4 O) 2.47 0.17 0.41", "O 105 (InGa3, was InGa2) 2.55 0.92 1.05", "In 3 (6 O) 2.64 -0.15 -0.25", "O 139 (Ga2Zn) 2.85 -0.19 0.15", "In 15 (4 O, was 5 O) 2.88 0.97 0.32", "O 96 (InGa2Zn) 2.92 0.18 -0.10", "O 79 (GaZn2) 2.93 0.05 0.41", "In 10 (5 O) 2.94 0.30 0.20", "O 74 (In2GaZn) 2.95 -0.20 -0.08", "O 84 (In3) 2.96 -0.24 -0.10", "Ga 35 (4 O) 2.97 0.14 0.13", "O 102 (InGaZn2) 3.00 0.04 -0.10", "O 80 (InGa2) 3.01 0.76 0.19", "O 85 (Ga2Zn) 3.01 0.26 0.10", "O 78 (In2GaZn, was In2Ga2) 3.01 -0.33 -0.53", "O 72 (InGaZn) 3.04 0.59 0.35", "O 142 (Ga2Zn) 3.17 0.29 0.15", "O 92 (InGa2) 3.17 0.80 0.19", "O 166 (In2GaZn) 3.20 0.03 0.16", "Ga 37 (4 O) 3.26 -0.05 -0.06", "Zn 68 (4 O) 3.34 0.31 0.99", "O 86 (InGa2) 3.56 -0.03 0.23", "O 161 (InGa2) 3.56 -0.21 -0.05", "O 104 (InGaZn2) 3.59 0.07 -0.02", "Ga 20 (4 O) 3.61 -0.01 0.06", "O 94 (InGa2) 3.61 0.20 -0.08", "O 90 (Ga2Zn) 3.68 0.04 0.36", "Ga 47 (4 O) 3.72 0.35 0.49", "Zn 62 (4 O) 3.72 0.29 -0.03", "O 88 (In2GaZn, was In2Zn) 3.88 0.40 1.25", "Ga 40 (4 O) 3.98 0.47 0.11"]}, "initial-state_shifts_in_r²SCAN_of_the_cell's_97_O_other_than_a_hydroxyl's": {"mean_change_from_the_perfect_film_of_the_21_within_4_Å_eV": 0.19, "greatest_eV": {"here": 1.04, "at_the_same_sites_in_the_perfect_film": 1.08}, "number_over_+0.8_eV": {"here": 6, "at_the_same_sites_in_the_perfect_film": 3}}, "rough_addition_to_the_shifts_beside_the_defect_if_it_were_alone,_with_no_background_or_free_carriers,_as_a_point_charge_in_the_film's_calculated_static_permittivity_eV": 0.43, "mean_seconds_for_one_hole_on_16_vCPUs,_with_the_last_two_starting_from_r²SCAN's_orbitals": {"the start in PBEsol": 316, "r²SCAN": 552, "LAK": 709, "HSE06": 3170}, "run_times": ["r²SCAN ground state, with core levels and field gradients, in VASP, 2 runs (171 to 172 atoms): 707 to 1,251 s each on 16 vCPUs (AMD EPYC, Intel Xeon).", "single points with a core hole in r²SCAN, then LAK, then HSE06, in VASP, 2 runs (172 atoms): 3,859 to 5,636 s each on 16 vCPUs (AMD EPYC, Intel Xeon).", "LAK ground state, with core levels and field gradients, in VASP (172 atoms): 873 s on 16 vCPUs (Intel Xeon).", "HSE06 ground state, with core levels and field gradients, in VASP (172 atoms): 3,913 s on 16 vCPUs (AMD EPYC)."]}